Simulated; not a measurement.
{"formula": "InAlMoO6", "space_group": "P4_2nm", "property": "elastic stiffness", "method": {"name": "r²SCAN, from the stresses under strains of about 1% with the atoms relaxed, at 0 K", "program": "dft", "known_error": "In our tests of r²SCAN on semiconductors and insulators without moments, the bulk modulus was typically 6% from the measured one (167 crystals), and the shear modulus 4%, mostly too high (57)."}, "notes": ["The constants are the independent ones, in Voigt's notation, with x along a and y in the plane of a and b.", "The first three moduli are a polycrystal's, as Hill's means of Reuss's and Voigt's bounds, and they give the sound speeds and the Debye temperature. The hydrostatic bulk modulus is a single crystal's, in the limit of zero pressure. The minimum conductivity is Cahill's estimate of what vibrations alone would carry in the same solid fully disordered, at high temperature, and isn't the crystal's.", "An elastically stable crystal can still have unstable vibrations.", "The remaining notes are on the crystal's structure and ground state.", "The gap in r²SCAN is typically 20 to 30% too narrow, by our tests."], "structure": {"cell": {"a": 4.645, "c": 9.054}, "sites": [["In", "2a", 0, 0, 0], ["Al", "2a", 0, 0, 0.33], ["Mo", "2a", 0, 0, 0.6676], ["O", "4c", 0.1791, 0.1791, 0.4946], ["O", "4c", 0.2074, 0.2074, 0.1806], ["O", "4c", 0.2108, 0.2108, 0.8076]], "relaxed_in": "r²SCAN", "starting_structure": "a calculated one from the Alexandria database"}, "values": {"bulk_modulus_GPa": 211, "shear_modulus_GPa": 96.6, "young_modulus_GPa": 251, "poisson_ratio": 0.3, "elastically_stable": true, "elastic_constants_GPa": {"C11": 282, "C12": 185, "C13": 138, "C33": 422, "C44": 84.8, "C66": 188}, "density_g_per_cm3": 5.67, "hydrostatic_bulk_modulus_GPa": 210, "bulk_modulus_bounds_GPa": [210, 212], "shear_modulus_bounds_GPa": [86.7, 106], "universal_anisotropy_index": 1.1, "bulk_over_shear_modulus": 2.18, "young_moduli_along_x_y_z_GPa": [153, 153, 339], "linear_compressibilities_along_x_y_z_per_TPa": [1.78, 1.78, 1.2], "longitudinal_sound_speed_km_per_s": 7.74, "transverse_sound_speed_km_per_s": 4.13, "mean_sound_speed_km_per_s": 4.61, "debye_temperature_K": 620, "minimum_lattice_thermal_conductivity_W_per_m_K": 1.8}, "ground_state": {"method": "r²SCAN", "program": "dft", "energy_above_hull_meV_per_atom": 84, "magnetic_order": "none"}, "run_times": {"this_property": ["r²SCAN relaxation in a fixed cell for the elastic constants, 5 runs (18 atoms, 100 k-points): from 6 s (2 steps) to 39 s (6 steps) on 16 vCPUs (Intel Xeon), summing to 1.8 min."]}}